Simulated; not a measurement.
{"formula": "Ga2Al4O9", "space_group": "P-3c1", "property": "vacancy", "of": {"defect": "Ga vacancy", "charge": 0}, "method": {"name": "r²SCAN supercell, relaxed in a fixed cell", "program": "dft", "known_error": "In 25 pure metals the vacancy's energy was 0.3 eV from the measured one on average and up to 1.1 eV off, and five vacancies other than O's in compounds with a gap were 0.2 to 1.1 eV too low; no alloy or metallic compound was checked, and of magnetic compounds only two oxides, whose O vacancies were 0.3 and 0.9 eV too high."}, "notes": ["It is in a supercell of 120 atoms that repeats every 9.7 Å.", "In the compound the chemical potential of Ga is at most its element's, and wherever it is lower, the vacancy costs less by as much.", "Only the neutral defect was calculated, though in a crystal with a gap a charged one may cost less.", "The remaining notes are on the crystal's structure and ground state.", "The gap in r²SCAN is typically 20 to 30% too narrow, by our tests."], "caution": "Some of these results are doubtful; see the notes after them.", "structure": {"cell": {"a": 4.835, "c": 13.152}, "sites": [["Ga", "4c", 0, 0, 0.1448], ["Al", "4d", "1/3", "2/3", 0.018], ["Al", "4d", "1/3", "2/3", 0.3142], ["O", "6f", 0.3159, 0, 0.25], ["O", "12g", 0.0275, 0.3713, 0.918]], "relaxed_in": "r²SCAN", "starting_structure": "a calculated one from the Alexandria database"}, "values": {"formation_energy_with_its_atom_put_in_its_element_eV": 9.9, "the_same_with_no_atom_moved_eV": 10.89, "element_as": "α-Ga (space group Cmce)", "change_of_net_moment_muB": 3.0}, "ground_state": {"method": "r²SCAN", "program": "dft", "energy_above_hull_meV_per_atom": 14, "magnetic_order": "none"}, "notes_on_the_results": {"notes": ["Relaxing moves the nearest atoms: 6 O by 0.12 Å outwards on average.", "The crystal's gap in r²SCAN is 5.56 eV, and the vacancy leaves 2.0 electrons in it, about 0.3 eV above the valence band, and 3.0 empty states in it, about 0.7 eV above the valence band.", "Many real oxides, nitrides and halides trap a hole on one or two anions beside a cation's vacancy, and a functional without exact exchange tends to spread it. So such a vacancy's empty levels may lie much deeper in the gap, and nothing here shows that it is a shallow acceptor.", "A learned potential (PET-OMat) gave DFT its first guess. It also pushed the atoms around this vacancy to look for other minima, and the lowest that it reached in that way led DFT to a higher form. Six further starting structures for DFT had a new bond between two of the vacancy's anions, or one anion moved into the empty site. Those gave no clearly lower form. Also relaxed: the same site from a pushed guess, 0.36 eV higher (its largest move is O's 0.84 Å, its shortest new contact is O–O at 1.50 Å and its highest filled level lies about 0.6 eV above the valence band); the same site from a starting structure with bonded anions, 0.70 eV higher (its largest move is O's 1.72 Å, its shortest new contact is O–O at 1.38 Å and its highest filled level lies about 1.1 eV above the valence band); the same site from a starting structure with an anion in the empty site, 0.72 eV higher (its largest move is O's 1.73 Å, its shortest new contact is O–O at 1.40 Å and its highest filled level lies about 1.0 eV above the valence band); the same site from a starting structure with bonded anions, 1.37 eV higher; the same site from a starting structure with bonded anions, 1.62 eV higher."]}, "run_times": {"this_property": ["The learned potential PET-OMat, relaxations of a supercell with a vacancy (119 atoms, 1 defect position): 80 s on 16 vCPUs (AMD EPYC).", "r²SCAN relaxation in a fixed cell, 17 runs (9 k-points): from 21 s (119 atoms, 5 steps) to 2.8 min (119 atoms, spin-polarised, 8 steps) on 16 vCPUs (AMD EPYC), summing to 26 min.", "r²SCAN single point, 20 runs (119 atoms, spin-polarised): from 34 s to 92 s (both of those: 9 k-points) on 16 vCPUs (AMD EPYC), summing to 20 min.", "r²SCAN single point (30 atoms, 72 k-points): 12 s on 4 vCPUs (AMD EPYC).", "r²SCAN single point (30 atoms, 36 k-points): 9 s on 4 vCPUs (Intel Xeon 6975P-C).", "Together these used 13 vCPU-hours.", "Its runs, timed or not, include those on the perfect crystal, but not any shared ones behind its element's energy."]}}